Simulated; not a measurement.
{"formula": "Y2MoRu5B2", "space_group": "P4/mbm", "property": "Bader charges", "method": {"name": "r²SCAN, with Bader's analysis of the density", "program": "our DFT code", "known_error": "In our tests on over 100 crystals, our DFT code's and VASP's mean charges of an element differed by 0.01 e in the median, and by about 0.3 e at most, in perchlorates, where our DFT code's match a calculation with all the electrons."}, "notes": ["Sites are numbered by element in the order of the structure's list, and are given only where an element's atoms differ by 0.05 e or more.", "A Bader charge is not an oxidation state: in a salt it's usually smaller, and in an alloy it also counts how the atoms share the space.", "Our own script averages the atoms' charges, and gives any maximum of the density on a bond between two like atoms of a non-metal or metalloid to those atoms.", "Electrons between the atoms, as in an electride, count as an atom's unless the density has a maximum there."], "structure": {"cell": {"a": 9.583, "c": 3.089}, "sites": [["Y", "4g", 0.1751, 0.6751, 0], ["Mo", "2a", 0, 0, 0], ["Ru", "2c", 0, 0.5, 0.5], ["Ru", "8j", 0.0697, 0.2154, 0.5], ["B", "4g", 0.3799, 0.8799, 0]], "relaxed_in": "r²SCAN", "starting_structure": "a calculated one from the Alexandria database"}, "values": {"mean_charges_e": {"Y": 1.62, "Mo": 0.6, "Ru": -0.61, "B": -0.4}, "charges_of_unlike_sites_e": {"Ru1": -0.45, "Ru2": -0.65}, "mean_basin_volumes_Å3": {"Y": 12.8, "Mo": 14.6, "Ru": 17.0, "B": 8.4}}, "ground_state": {"method": "r²SCAN", "program": "our DFT code", "energy_above_hull_meV_per_atom": 0, "magnetic_order": "none"}, "run_times": {"this_property": ["Our DFT code, r²SCAN single point with Bader charges (20 atoms, 324 k-points): 47 s on 16 vCPUs (Intel Xeon)."]}}